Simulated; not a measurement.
{"formula": "Ti4In", "space_group": "Immm", "property": "orbital make-up of the electronic states", "method": {"name": "r²SCAN, with Löwdin's projections of the states", "program": "our DFT code", "known_error": "In our tests on 61 crystals, our DFT code and VASP agreed within 0.05 eV on a centre and 1 point on a share nine times in ten, but another choice of orbitals often changes a share by 10 to 60% of itself, and typically moves a centre by 0.1 eV, or by 0.3 for an early metal's d and 0.7 for a metal's p."}, "notes": ["Our DFT code projects the states on free atoms' orbitals, made orthogonal by Löwdin's method, and our own script averages over energy, so counts and shares are approximate.", "A shell's centre is the mean energy of the middle 80% of its filled states, over all its element's atoms, and its marks are the means around their 10% and 90% points. Its count includes its share of the bonds, so a formally empty shell has one too.", "Energies are from the Fermi level, and states are counted down to −17 eV. A shell may have gaps between its marks, so its centre is a mean and needn't be a level. Weight in a distant band can pull a mark far out, and the centre too.", "Densities of states are of both spins, and are converged to about 5%, except beside narrow peaks and in dips. Those at the Fermi level are averaged over about 0.1 eV, so beside a steep edge they take in its tail.", "The rest of the states lies in shells that aren't named, such as most elements' outer s, or in no orbital, as between the atoms. Most metals' empty p shells aren't projected on, so their neighbours' counts and shares take in part of that weight.", "These states are calculated without spin–orbit coupling, which would split In 5p.", "The remaining notes are on the crystal's structure and ground state.", "r²SCAN can give a metal moments that are too large, or that the real one lacks, and can choose the wrong order."], "values": {"filled_shells": {"Ti 3d": {"electrons_per_atom": 2.9, "centre_eV": -1.31, "lower_mark_eV": -2.8, "upper_mark_eV": -0.4}, "In 5s": {"electrons_per_atom": 1.2, "centre_eV": -6.28, "lower_mark_eV": -8.3, "upper_mark_eV": -2.8}, "In 5p": {"electrons_per_atom": 2.7, "centre_eV": -2.78, "lower_mark_eV": -5.9, "upper_mark_eV": -0.9}}, "states_at_the_fermi_level_per_eV_per_atom": 0.66, "mean_states_per_eV_per_atom_in_ranges_from_the_fermi_level": {"−1.5 to 0 eV": 1.18, "−0.3 to 0 eV": 0.61, "0 to 0.3 eV": 0.89, "0 to 1.5 eV": 1.34}, "shares_at_the_fermi_level_percent": {"Ti 3d": 86, "In 5p": 6, "the rest": 8}, "states_at_the_fermi_level_per_eV_per_atom_of_its_element": {"Ti 3d": 0.71, "In 5s": 0.014, "In 5p": 0.18}}, "structure": {"cell": {"a": 2.978, "b": 4.23, "c": 14.511}, "sites": [["Ti", "4i", 0, 0, 0.2083], ["Ti", "4i", 0, 0, 0.3974], ["In", "2a", 0, 0, 0]], "relaxed_in": "r²SCAN", "starting_structure": "a calculated one from the Alexandria database"}, "ground_state": {"method": "r²SCAN", "program": "our DFT code", "energy_above_hull_meV_per_atom": 46, "magnetic_order": "antiferromagnetic"}, "notes_on_the_results": {"notes": ["Within 1.5 eV of the Fermi level the density of states, per eV and atom and averaged over about 0.1 eV, is highest (2.06) at +0.75 eV. Within 1.5 eV of the Fermi level it is lowest (0.59) at −0.15 eV."]}, "run_times": {"this_property": ["Our DFT code, r²SCAN single point with density of states (10 atoms, 720 k-points, 3,872-point k-mesh for the density of states, spin-polarised): 3.1 min on 16 vCPUs (AMD EPYC)."]}}